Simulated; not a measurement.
{"formula": "Y2Au3Sn", "space_group": "Pmm2", "property": "optical response and colour of a metal", "method": {"name": "r²SCAN", "program": "dft", "known_error": "In our tests on 21 metals, its reflectance near 633 nm missed the measured one by 4 percentage points in the median, but by 19 to 28 in copper, TiN and AuAl₂, and in an earlier test by 38 in VN."}, "notes": ["The spectrum is that of independent particles, without local fields or spin–orbit coupling. The free electrons' damping isn't calculated, but taken as 0.1 eV. The transitions between bands are smeared by 0.1 eV, and their lifetimes, which would smooth peaks and dips, are left out.", "A reflectance is a flat surface's at normal incidence, and the colour is that of its mirror reflection in daylight. They and ε are means over polarisations. The film is free-standing and has that mean ε, and the sunlight is AM1.5G. The sphere is far smaller than the wavelength, and a value for a range is a mean over photon energy. The dip is the lowest clear local minimum from 390 to 750 nm, and its place is only rough.", "r²SCAN puts the filled d bands of Au too high, so any transitions from them begin too low, in a true metal by some tenths of an eV.", "The lowest plasmon is taken as the first energy at which ε₁ rises through zero with an ε₂ under 2, or under 5 if that zero is sharp. The strongest peak of energy loss can lie far higher. Over 8 eV ε₁ often grazes zero, so the plasmon can be many eV wide, and another zero could have counted. Its energy hasn't been tested against measurement."], "values": {"unscreened_plasma_energy_of_free_electrons_eV": 4.34, "least_unscreened_plasma_energy_over_polarisations_eV": 3.14, "polarisation_of_plasmon_and_onset": "along a", "lowest_plasmon_eV": 12.0, "interband_onset_eV": null, "reflectance_percent": {"450 nm": 44, "550 nm": 50, "633 nm": 53, "650 nm": 52}, "permittivity_at_633_nm": {"ε1": -0.32, "ε2": 19}, "dip_in_reflectance": {"wavelength_nm": 680, "reflectance_percent": 50}, "interband_ε2": {"0.5 eV": 54, "0.75 eV": 32, "1 eV": 23, "1.25 eV": 22, "1.5 eV": 16, "2 eV": 18, "3 eV": 10, "5 eV": 7.2}, "plasmonic_quality_−ε1/ε2_at_633_nm": 0.02, "colour_CIELAB": {"L*": 76, "a*": 3, "b*": 7, "C*": 8}, "sunlight_absorbed_by_an_opaque_piece_percent": 43, "daylight_through_a_10_nm_film_percent": 32, "width_of_hyperbolic_range_eV": 0.0, "absorption_of_a_small_sphere_in_water_um2_per_um3": {"400 to 700 nm": 20, "700 to 1350 nm": 7.0}, "mean_interband_ε2_from_800_to_2500_nm": 27}, "structure": {"cell": {"a": 3.519, "b": 4.631, "c": 8.266}, "sites": [["Y", "1a", 0, 0, 0], ["Y", "1b", 0, 0.5, 0.4538], ["Au", "1c", 0.5, 0, 0.3114], ["Au", "1c", 0.5, 0, 0.6398], ["Au", "1d", 0.5, 0.5, 0.1353], ["Sn", "1d", 0.5, 0.5, 0.8043]], "relaxed_in": "r²SCAN", "starting_structure": "a guess, made by putting other elements into a known structure and scaling its cell"}, "ground_state": {"method": "r²SCAN", "program": "dft", "energy_above_hull_meV_per_atom": 88, "magnetic_order": "none"}, "notes_on_the_results": {"notes": ["The free electrons' plasma energy is 4.34 eV (5.6 along a, 4.0 along b and 3.1 along c). The plasmon is given for light polarised along a, where the crystal conducts best. That polarisation's ε₁ first rises through zero at 2.30 eV, but with an ε₂ of 8.9 that is too damped to count as a plasmon. The lowest zero that is sharp, or has little loss, is the plasmon at 12.00 eV.", "For light polarised along a, the ε₂ of the transitions between bands is already over 1 at 0.3 eV, the lowest energy that is looked at, so no onset is given. A clear window, in which it stays under 1 just above the plasmon, is looked for only where the plasmon lies under 5 eV.", "At 633 nm, by axis, ε is −2.0 + 11i along a, 0.64 + 22i along b and 0.42 + 23i along c. Depending on the polarisation, it reflects 48% along a, 55% along b and 55% along c, a contrast of 7 points.", "The absorption of a small sphere of it in water has no strong, clear peak between 0.5 and 5 eV, but rises to 69 μm² per μm³ by 5 eV. The sphere's plasmon needs ε₁ near −3.5 and a small ε₂.", "From 3.32 eV to 4.35 eV, ε₁ is negative for one polarisation and positive for another, and that is the widest of several such stretches. But to count as hyperbolic it has to be larger in size than ε₂ in both, and no such range is 0.05 eV wide. Within that stretch it comes nearest at 3.92 eV, where ε is −1.1 + 9.1i along a, 0.51 + 9.7i along b and 1.1 + 11i along c."]}, "run_times": {"this_property": ["r²SCAN single point with independent-particle optics (6 atoms, 432 k-points, 216-point k-mesh for the optics, 98 bands, k·p interpolation between the k-points): 78 s on 4 vCPUs (AMD EPYC)."]}}